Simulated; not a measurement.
{"formula": "Cu3In2GaSe6", "space_group": "C2", "property": "point defect", "of": {"defect": "Ga vacancy"}, "method": {"name": "HSE06 supercell at one k-point, with the atoms held where r²SCAN left them after a search in PBEsol, and corrected for its size", "program": "VASP 6.6.1, with our DFT code for the band gap and the permittivities, and pydefect 0.10.1 for the correction"}, "notes": ["Charges from +1 to −3 were calculated, in a supercell of 72 atoms whose images lie 11.5 Å apart. There, at one mean-value k-point, away from Γ, VASP relaxed 34 defect structures with PBEsol, and then, with r²SCAN, the best at each charge that the defect held. A relaxation stops, often at its first step in the second functional, once it is predicted to gain under 4 meV more in the first or 8 meV in the second, and that gain is counted. One that runs out of steps may have up to 50 meV left. The size correction (after Kumagai and Oba) uses a static permittivity of 11.7 to 12.3 by axis, from our DFT code's perturbation theory with r²SCAN. That functional gives this crystal a direct gap of only 0.20 eV, so the permittivity is a rough one, from a coarse k-mesh that avoids the points of high symmetry.", "Each charge's spin was chosen at a k-point that splits degenerate levels, and in PBEsol unless another came close there, so a higher one may be the true one.", "The remaining notes are on the crystal's structure and ground state.", "r²SCAN puts Cu's and Ag's filled d levels too high, so such a compound's gap is typically 0.6 to 1.1 eV too narrow, and can close."], "caution": "Some of these results are doubtful; see the notes after them.", "values": {"host_band_gap_eV": 0.95, "stable_charges": [0, -1, -2, -3], "further_charges_may_be_stable": true, "transition_levels": [{"charges": "0/-1", "above_valence_band_eV": null, "below_conduction_band_eV": null}, {"charges": "-1/-2", "above_valence_band_eV": null, "below_conduction_band_eV": null}, {"charges": "-2/-3", "above_valence_band_eV": null, "below_conduction_band_eV": null}]}, "structure": {"cell": {"a": 8.107, "b": 11.491, "c": 12.828, "beta": 108.41}, "sites": [["Cu", "2a", 0, 0, 0], ["Cu", "2b", 0, 0.2508, 0.5], ["Cu", "4c", 0.1661, 0.502, 0.3288], ["Cu", "4c", 0.1717, 0.7517, 0.8412], ["In", "2a", 0, 0.501, 0], ["In", "2b", 0, 0.7516, 0.5], ["In", "4c", 0.1656, 1.0014, 0.3295], ["Ga", "4c", 0.1659, 0.2509, 0.8318], ["Se", "4c", 0.0745, 0.6287, 0.6802], ["Se", "4c", 0.0765, 0.8686, 0.1552], ["Se", "4c", 0.089, 0.3692, 0.1752], ["Se", "4c", 0.0968, 0.1321, 0.6652], ["Se", "4c", 0.2306, 0.3798, 0.4897], ["Se", "4c", 0.2326, 0.1303, -0.0034]], "relaxed_in": "r²SCAN", "starting_structure": "a calculated one from the Materials Project"}, "ground_state": {"method": "r²SCAN", "program": "our DFT code", "energy_above_hull_meV_per_atom": 4, "magnetic_order": "none"}, "notes_on_the_results": {"notes": ["VASP then ran HSE06 on four of the defect's structures and on the perfect cell, with the atoms held. Those are the states that were stable in r²SCAN or might become so, and the hybrid hasn't tested any other charge. The valence-band top is the perfect cell's highest level, moved by r²SCAN's step from its k-point to the true top, and the gap of 1.0 eV is HSE06's by our DFT code.", "A carrier is widely spread in the hybrid. In so small a cell its exchange with itself and the size correction then make its level too deep, so that isn't settled. In our tests such acceptors came out 0.15 to 0.35 eV deeper than measured.", "As the Fermi level rises through the gap, the defect's charge goes from 0 to −1, then −2, then −3. (0/−1) isn't settled: at a charge of 0, a further hole may well be held like the one before it, but this method can't show by how much. (−1/−2) isn't settled, and came out 0.56 eV above the valence-band top and 0.39 eV below the conduction-band bottom. (−2/−3) isn't settled, and came out 0.81 eV above the valence-band top and 0.14 eV below the conduction-band bottom. It isn't known whether the defect can turn positive.", "Counting from the valence-band top, the study from r²SCAN's energies, in the same gap, has (+1/−1) unsettled at 0.15 eV; (−1/−2) at 0.34 eV; (−2/−3) at 0.60 eV. Not all of that study's levels are settled.", "At a charge of −3, its 4 nearest Se (at first 2.45 Å away) move about 0.1 Å inwards. At a charge of −2, with one unpaired electron and 36% of the atoms' spin on two Se and two Cu, its 4 nearest Se (at first 2.45 Å away) move about 0.1 Å inwards. At a charge of −1, with two unpaired electrons and 46% of the atoms' spin on three Se and four Cu, its 4 nearest Se (at first 2.45 Å away) move about 0.1 Å inwards.", "At a charge of −1 and −2 a carrier has a wide orbital, which in so small a cell gains up to 0.08 eV too much by exchange with itself, so it may be bound that much less.", "At a charge of −1 or above, the vacancy's holes can bond the anions around it in many ways. So further starting structures brought those anions together, or moved one towards the empty site. The most promising new structures, if any, were also relaxed in r²SCAN, and count where it finds them clearly lower. A still lower one isn't ruled out. That near the conduction-band bottom, and at so high a charge, (−2/−3) may not lie in the gap at all, given the error of the correction for the cell's size.", "In r²SCAN another spin lay about as low at a charge of −1. The hybrid wasn't run with that spin, so such a charge may be more stable than it seems here."], "on_the_method": {"known_error": "This sort of defect wasn't checked systematically, but donors' levels deeper than 0.1 eV were 0.3 eV from measured ones on average, and anion vacancies' 0.5 eV."}}, "run_times": {"this_property": ["Our DFT code, r²SCAN single point (24 atoms, 18 k-points): 31 s on 4 vCPUs (AMD EPYC).", "Our DFT code, HSE06 single point, 2 runs (24 atoms, 30 k-points): 5.0 to 5.2 min each on 32 vCPUs (AMD EPYC).", "Our DFT code, HSE06 single point with band energies (24 atoms, 30 k-points, bands at 5 k-points): 8.4 min on 32 vCPUs (AMD EPYC).", "Our DFT code, r²SCAN single point with band energies (24 atoms, 45 k-points, bands at 4 k-points): 22 s on 16 vCPUs (AMD EPYC).", "Our DFT code, r²SCAN DFPT permittivity and Born charges with their ground state (24 atoms, 18 k-points): 20 min on 16 vCPUs (AMD EPYC).", "Our DFT code, r²SCAN DFPT Γ-point phonons with their ground state (24 atoms, 18 k-points): 3.8 min on 16 vCPUs (AMD EPYC).", "pydefect, finite-size charge corrections, 41 runs: 2 to 4 s each on 4 vCPUs (AMD EPYC), summing to 1.9 min.", "Its runs, timed or not, include those on the perfect crystal, and the semilocal search for the defect's structures."]}}